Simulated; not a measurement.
{"formula": "SrH4P2O6", "space_group": "P-1", "property": "Bader charges", "method": {"name": "r²SCAN+rVV10, with Bader's analysis of the density", "program": "our DFT code", "known_error": "In our tests on over 100 crystals, our DFT code's and VASP's mean charges of an element differed by 0.01 e in the median, and by about 0.3 e at most, in perchlorates, where our DFT code's match a calculation with all the electrons."}, "notes": ["Sites are numbered by element in the order of the structure's list, and are given only where an element's atoms differ by 0.05 e or more.", "A Bader charge is not an oxidation state: in a salt it's usually smaller, and in an alloy it also counts how the atoms share the space.", "Our own script averages the atoms' charges, and gives any maximum of the density on a bond between two like atoms of a non-metal or metalloid to those atoms.", "The remaining notes are on the crystal's structure and ground state.", "The gap in r²SCAN+rVV10 is typically 20 to 30% too narrow, by our tests."], "structure": {"cell": {"a": 5.801, "b": 7.171, "c": 7.777, "alpha": 96.42, "beta": 104.84, "gamma": 107.02}, "sites": [["Sr", "2i", 0.1649, 0.2872, 0.4588], ["H", "2i", 0.0895, 0.7305, 0.0809], ["H", "2i", 0.2668, 0.0328, 0.942], ["H", "2i", 0.3481, 0.6045, 0.9469], ["H", "2i", 0.4397, 0.0503, 0.7099], ["P", "2i", 0.1735, 0.7623, 0.2708], ["P", "2i", 0.4511, 0.7259, 0.8377], ["O", "2i", 0.0736, 0.5717, 0.3326], ["O", "2i", 0.0978, 0.928, 0.3506], ["O", "2i", 0.275, 0.1395, 0.0386], ["O", "2i", 0.2891, 0.8567, 0.7847], ["O", "2i", 0.4734, 0.82, 0.3193], ["O", "2i", 0.4862, 0.6018, 0.6842]], "relaxed_in": "r²SCAN+rVV10", "starting_structure": "a measured one from the Crystallography Open Database"}, "values": {"mean_charges_e": {"Sr": 1.71, "H": 0.04, "P": 3.66, "O": -1.53}, "charges_of_unlike_sites_e": {"H1": -0.58, "H2": 0.66, "H3": -0.58, "H4": 0.65, "O1": -1.57, "O2": -1.57, "O3": -1.46, "O4": -1.54, "O5": -1.47, "O6": -1.56}, "mean_basin_volumes_Å3": {"Sr": 16.6, "H": 5.7, "P": 3.7, "O": 16.6}}, "ground_state": {"method": "r²SCAN+rVV10", "program": "our DFT code", "energy_above_hull_meV_per_atom": 5, "magnetic_order": "none"}, "run_times": {"this_property": ["Our DFT code, r²SCAN+rVV10 single point with Bader charges (26 atoms, 144 k-points): 25 s on 16 vCPUs (AMD EPYC)."]}}